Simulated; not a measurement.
{"film": "amorphous In–Ga–Zn oxide (In:Ga:Zn = 3:2:1)", "defect": "one added H", "method": "Plane-wave PAW DFT in VASP 6.6.1, with the potentials In_d, Ga_d_GW, Zn, O and H, at 450 eV, in a periodic amorphous cell of about 72 metal atoms, made self-consistent at the one k-point (¼, ¼, ¼). Each run begins with a rough one in PBEsol, which in a charged cell gives a BRMIX warning, as it starts from neutral atoms. Every run is a single point at a structure that r²SCAN relaxed in our DFT code, in a cell that a learned potential had quenched. A defect's structure is a minimum from a search about one site. It needn't be the lowest there, nor its charge the stable one. The cell has one defect for about 100 O, and a uniform background cancels any charge. Its O are matched to the perfect film's by the least movement, which also names any vacant site, and a distance from the defect is from the nearest of that site and its H. r²SCAN and LAK are meta-GGAs, and HSE06 is a screened hybrid. A quadrupole coupling, as NMR sees it, is C_Q = eQV_zz/h, where V_zz is the largest principal value in size of the electric field gradient at the nucleus, with the atoms at rest and no spin. η is that tensor's asymmetry, from 0 to 1, and near 1 the sign of C_Q means little. Q is 2.85783 for ²H, −25.58 for ¹⁷O, 772 for ¹¹⁵In, 107 for ⁷¹Ga and 122 for ⁶⁷Zn, in mb (Pyykkö, Mol. Phys. 116, 1328, 2018), the last good to 8%. The cores are frozen, so their polarisation is left out. The atoms described are any H, any hydroxyl's O, the nearest metal to any H on metal and, where electrons are trapped, the nearby metal or pair of metals whose spheres gain most s electrons in r²SCAN. Beside an H, those must also match the metals that hold the electrons in our DFT code. If that leaves no O or no metal, the most changed one is added, which is that within 4 Å whose 1s level the defect moves most, up or down. In, Ga and Zn count as bonded to O within 2.65, 2.35 and 2.5 Å, and to H within 2.45, 2.2 and 2.25, and H to O within 1.3.", "film's_making": "The film is modelled by 8 cubic, periodic and stoichiometric cells of 174 atoms, with no surface and no hydrogen of their own. A learned potential cooled each from a melt, at 10 K/ps from 1,900 to 700 K, at no pressure. r²SCAN relaxed the cells to zero pressure, though a cube keeps a shear stress of about 1 GPa, and aged them: it put a vacancy (neutral, and +2) or a proton at each O, or a hydride beside each metal atom, relaxed, undid that and relaxed again, and kept any form that was over 0.04 eV lower with no O–O or metal–metal bond. A wider search can still find lower ones. A sputtered or ALD film isn't made so, and its structure may differ.", "known_errors": "Against PySCF's r²SCAN with all electrons in 11 small molecules, the gradients at In, Ga and Zn were on average 10 to 12% too small with the usual potentials, and 2 to 4% with semicore ones, which free the next s and p shells. With either they were about 4% too small at O, and 3% too large at H. In four cells of amorphous InGaZnO₄, semicore potentials raised In's by 10%, Ga's by 9% and Zn's by 4%. No value here is corrected for that. In five defects' cells with the usual potentials, a cutoff of 600 eV or four k-points moved an element's in r²SCAN by under 1% on average. No larger cell was tried, and no second code has repeated a film.", "lab_check": "Against seven measured couplings of Zn, Ga and O in crystalline oxides and hydroxides, r²SCAN's median miss was 20%, which misses our bar of 15%, LAK's 20% and HSE06's 18%. r²SCAN's were 20 to 26% too small at three Ga, 43% at the one Zn, and up to 17% too large at three O. With semicore potentials, which we tried afterwards, its median miss was 18%. We found none at In or H, or in a film.", "series": "Quadrupole couplings: added H atoms in amorphous In–Ga–Zn oxide (In:Ga:Zn = 3:2:1)", "cell": {"name": "cell 6, site 118", "atoms_with_no_defect": "In36 Ga24 Zn12 O102", "side_Å": 13.09, "film's_density_g/cm³": 6.15}, "charge": "−1", "hydrogen_is": "a hydroxyl", "atoms_within_4_Å_of_the_defect_or_described_below,_by_their_numbers_in_this_cell,_xyz_in_Å": "H 174: 0.00 0.00 0.00; O 92: -0.78 -0.33 0.49; O 99: 0.55 0.09 -1.74; In 32: -1.39 -1.03 -1.65; Zn 62: -1.82 1.30 1.00; In 14: 0.50 -1.46 1.97; O 146: 1.55 -2.02 0.09; Ga 54: 0.27 1.92 -1.68; O 118: -1.39 2.15 -0.86; O 109: 1.62 0.37 2.41; In 28: 2.26 -1.16 -1.74; O 134: -0.61 2.46 1.94; O 120: -1.38 -2.85 -0.58; O 113: 1.20 3.07 -0.53; Ga 39: 0.88 1.95 2.83; Zn 60: -0.40 3.64 0.43; O 79: -2.18 0.44 -3.03; O 157: -3.54 0.52 1.30; In 15: 0.52 -3.86 -0.42; In 27: -1.54 -1.59 4.17", "about_this_form": ["Its H is bonded as at charge +1, and metals nearby trap the two further electrons. Except in Ga-rich films with no In, such forms nearly always lie over their site's form at +1 in HSE06, even with the Fermi level at the conduction edge."], "nuclei": [{"nucleus": "²H of atom 174", "is": "a hydroxyl's H", "neighbours_(and_how_many_O_each_metal_has)": "nearest O at 0.980 and 1.83 Å; its O has Zn at 2.00 Å (4 O), In at 2.26 Å (5 O), In at 2.34 Å (6 O)", "C_Q_MHz": {"r²SCAN": 0.248, "LAK": 0.247, "HSE06": 0.251}, "η": {"r²SCAN": 0.04, "LAK": 0.04, "HSE06": 0.04}}, {"nucleus": "¹⁷O of atom 92", "is": "a hydroxyl's O", "neighbours_(and_how_many_O_each_metal_has)": "Zn at 2.00 Å (4 O), In at 2.26 Å (5 O), In at 2.34 Å (6 O); H at 0.980 Å", "from_the_defect_Å": 0.98, "in_the_perfect_film": "Zn at 1.90 Å (4 O), In at 2.08 Å (5 O), In at 2.10 Å (6 O)", "moved_from_there_Å": 0.29, "in_the_perfect_film_in_r²SCAN": {"C_Q_MHz": 4.47, "η": 0.78}, "C_Q_MHz": {"r²SCAN": -4.83, "LAK": -5.25, "HSE06": -4.8}, "η": {"r²SCAN": 0.6, "LAK": 0.52, "HSE06": 0.62}}, {"nucleus": "¹¹⁵In of atom 27", "is": "a metal with a share of the trapped electrons", "neighbours": "O at 2.14, 2.26, 2.27 and 2.34 Å; nearest metal In at 3.00 Å", "from_the_defect_Å": 4.72, "in_the_perfect_film": "O at 2.06, 2.06, 2.17, 2.18 and 2.21 Å; nearest metal In at 3.30 Å", "moved_from_there_Å": 0.32, "s_electrons_gained_in_r²SCAN": 0.15, "in_the_perfect_film_in_r²SCAN": {"C_Q_MHz": -225, "η": 0.77}, "C_Q_MHz": {"r²SCAN": 278, "LAK": 283, "HSE06": 292}, "η": {"r²SCAN": 0.58, "LAK": 0.65, "HSE06": 0.64}}], "other_atoms_within_4_Å": {"columns": "the atom (and its neighbours), its distance from the defect in Å, C_Q in MHz in the perfect film in r²SCAN, the same here in r²SCAN, LAK and HSE06, and η here in r²SCAN", "rows": ["O 99 (In2Ga) 1.83 5.50 4.99 4.71 5.22 0.48", "In 32 (6 O) 2.39 226 -219 -219 -231 0.86", "Zn 62 (4 O) 2.45 21.9 -22.8 -23.0 -23.7 0.81", "In 14 (5 O) 2.50 -106 97 101 106 0.69", "O 146 (In3Zn) 2.54 2.06 1.79 1.71 1.95 0.66", "Ga 54 (4 O) 2.57 -13.6 13.8 13.7 14.1 0.69", "O 118 (GaZn3) 2.70 3.72 3.87 3.72 3.97 0.90", "O 109 (In2Ga) 2.93 5.13 4.91 4.52 5.16 0.54", "In 28 (5 O) 3.07 -126 -117 -115 -123 0.84", "O 134 (GaZn2) 3.19 -4.18 4.14 3.89 4.30 0.98", "O 120 (In3) 3.22 5.63 5.58 5.29 5.79 0.56", "O 113 (Ga2Zn) 3.34 4.92 4.97 4.58 5.19 0.86", "Ga 39 (4 O) 3.55 20.6 21.2 21.3 22.3 0.73", "Zn 60 (5 O) 3.69 22.7 24.2 24.4 24.8 0.73", "O 79 (In3Zn) 3.76 -3.39 -3.47 -3.31 -3.64 0.74", "O 157 (InGaZn) 3.81 5.58 5.33 4.89 5.59 0.26", "In 15 (7 O) 3.92 184 170 169 177 0.71"]}, "run_times": ["r²SCAN ground state, with core levels and field gradients, in VASP, 2 runs (174 to 175 atoms): 574 to 694 s each on 16 vCPUs (AMD EPYC, Intel Xeon).", "LAK ground state, with core levels and field gradients, in VASP (175 atoms): 668 s on 16 vCPUs (AMD EPYC).", "HSE06 ground state, with core levels and field gradients, in VASP (175 atoms): 3,211 s on 16 vCPUs (AMD EPYC)."]}